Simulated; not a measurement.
{"formula": "YPt2Sn2", "space_group": "P4/nmm", "property": "optical response and colour of a metal", "method": {"name": "r²SCAN", "program": "dft", "known_error": "In our tests on 21 metals, its reflectance near 633 nm missed the measured one by 4 percentage points in the median, but by 19 to 28 in copper, TiN and AuAl₂, and in an earlier test by 38 in VN."}, "notes": ["The spectrum is that of independent particles, without local fields or spin–orbit coupling. The free electrons' damping isn't calculated, but taken as 0.1 eV. The transitions between bands are smeared by 0.1 eV, and their lifetimes, which would smooth peaks and dips, are left out.", "A reflectance is a flat surface's at normal incidence, and the colour is that of its mirror reflection in daylight. They and ε are means over polarisations. The film is free-standing and has that mean ε, and the sunlight is AM1.5G. The sphere is far smaller than the wavelength, and a value for a range is a mean over photon energy.", "The lowest plasmon is taken as the first energy at which ε₁ rises through zero with an ε₂ under 2, or under 5 if that zero is sharp. The strongest peak of energy loss can lie far higher. Over 8 eV ε₁ often grazes zero, so the plasmon can be many eV wide, and another zero could have counted. Its energy hasn't been tested against measurement."], "caution": "The crystal's structure or ground state is in some doubt; see the notes after the results.", "values": {"unscreened_plasma_energy_of_free_electrons_eV": 5.08, "least_unscreened_plasma_energy_over_polarisations_eV": 4.95, "polarisation_of_plasmon_and_onset": "none, as they are those of the mean ε", "lowest_plasmon_eV": 13.47, "interband_onset_eV": null, "reflectance_percent": {"450 nm": 42, "550 nm": 45, "633 nm": 57, "650 nm": 58}, "permittivity_at_633_nm": {"ε1": -4.7, "ε2": 16}, "interband_ε2": {"0.5 eV": 36, "0.75 eV": 24, "1 eV": 22, "1.25 eV": 18, "1.5 eV": 15, "2 eV": 14, "3 eV": 11, "5 eV": 7.5}, "plasmonic_quality_−ε1/ε2_at_633_nm": 0.29, "colour_CIELAB": {"L*": 74, "a*": 6, "b*": 5, "C*": 8}, "sunlight_absorbed_by_an_opaque_piece_percent": 43, "daylight_through_a_10_nm_film_percent": 35, "width_of_hyperbolic_range_eV": 0.0, "absorption_of_a_small_sphere_in_water_um2_per_um3": {"400 to 700 nm": 20, "700 to 1350 nm": 7.2}, "mean_interband_ε2_from_800_to_2500_nm": 22}, "structure": {"origin_choice": 2, "cell": {"a": 4.466, "c": 10.906}, "sites": [["Y", "2c", 0.25, 0.25, 0.2326], ["Pt", "2a", 0.75, 0.25, 0], ["Pt", "2c", 0.25, 0.25, 0.6339], ["Sn", "2b", 0.75, 0.25, 0.5], ["Sn", "2c", 0.25, 0.25, 0.8687]], "relaxed_in": "r²SCAN", "starting_structure": "a calculated one from the Open Quantum Materials Database"}, "ground_state": {"method": "r²SCAN", "program": "dft", "energy_above_hull_meV_per_atom": 123, "magnetic_order": "none"}, "notes_on_the_results": {"notes": ["The free electrons' plasma energy is 5.08 eV (5.1 across c and 5.0 along c). The mean ε₁ first rises through zero at 2.30 eV, but with an ε₂ of 11 that is too damped to count as a plasmon. The lowest zero that is sharp, or has little loss, is the plasmon at 13.47 eV.", "The mean ε₂ of the transitions between bands is already over 1 at 0.3 eV, the lowest energy that is looked at, so no onset is given. A clear window, in which it stays under 1 just above the plasmon, is looked for only where the plasmon lies under 5 eV.", "At 633 nm, depending on the polarisation, it reflects 58% across c and 55% along c, a contrast of 4 points by the unrounded values.", "The absorption of a small sphere of it in water has no strong, clear peak between 0.5 and 5 eV, but rises to 59 μm² per μm³ by 5 eV. The sphere's plasmon needs ε₁ near −3.5 and a small ε₂.", "From 4.31 eV to 5.34 eV, ε₁ is negative for one polarisation and positive for another, and that is the widest of several such stretches. But to count as hyperbolic it has to be larger in size than ε₂ in both, and no such range is 0.05 eV wide. Within that stretch it comes nearest at 4.92 eV, where ε is 0.86 + 7.4i across c and −1.4 + 7.6i along c.", "The remaining notes are on the crystal's structure and ground state.", "Another structure of this formula, one built by analogy with a form of YPt₂Ge₂, in space group P2_1/m, lies 9 meV per atom below the crystal."]}, "run_times": {"this_property": ["r²SCAN single point with independent-particle optics (10 atoms, 294 k-points, 147-point k-mesh for the optics, 170 bands, k·p interpolation between the k-points): 2.5 min on 4 vCPUs (Intel Xeon)."]}}